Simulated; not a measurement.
{"formula": "PdRhF6", "space_group": "R-3", "property": "electric field gradients and quadrupole couplings", "method": {"name": "r²SCAN", "program": "dft", "known_error": "In our tests on 74 crystals, none a known magnet or with a U, 83 quadrupole couplings lay typically 10% from the measured ones, but small ones can be far off, and in four salts with nearly degenerate d orbitals Fe's Mössbauer splittings were mostly 1.6 to 3 times too large."}, "notes": ["The gradients are for atoms at rest. Vzz is the tensor's principal value of largest size.", "The gradients are those of the magnetic state, whose order, uneven filling of the orbitals or slight distortion can give a site a gradient or an asymmetry that the structure's symmetry forbids. Where it makes a site's atoms differ, the largest is given.", "The remaining notes are on the crystal's structure and ground state.", "r²SCAN can choose the wrong magnetic order, or give one to a crystal that really has none."], "caution": "The crystal's structure or ground state is in some doubt; see the notes after the results.", "structure": {"cell": {"a": 4.931, "c": 13.945}, "sites": [["Pd", "3a", 0, 0, 0], ["Rh", "3b", 0, 0, 0.5], ["F", "18f", 0.0118, 0.341, 0.2477]], "relaxed_in": "r²SCAN", "starting_structure": "a calculated one from the Open Quantum Materials Database"}, "values": {"sites": {"Pd": {"Vzz_1e21_V_per_m2": null}, "Rh": {"Vzz_1e21_V_per_m2": -6.02, "asymmetry": 0.7}, "F": {"Vzz_1e21_V_per_m2": 18.4, "asymmetry": 0.69}}}, "ground_state": {"method": "r²SCAN", "program": "dft", "energy_above_hull_meV_per_atom": 14, "magnetic_order": "antiferromagnetic"}, "notes_on_the_results": {"notes": ["In 10²¹ V/m², Vzz comes out as −15.1 (asymmetry 0.20) at Pd. That isn't given as a value, since it's what is left of large parts that cancel, on which our codes have disagreed.", "By Löwdin's projections, F's p orbital along the axis of Vzz holds 1.68 electrons, and the two across it 1.93 each on average. These counts move charge from anions to cations, so they compare only between sites with like neighbours, and to about 0.03 electron. In our tests such counts followed large changes of a gradient, but not always those of about 10%.", "The remaining notes are on the crystal's structure and ground state.", "In its magnetic order, a distortion strains the crystal by up to 2.8% and shifts atoms by up to 0.05 Å, which is averaged out in the structure that is given.", "Without a U, the gap in r²SCAN of a compound with moments on an open d shell can be several times too narrow."]}, "run_times": {"this_property": ["r²SCAN single point with electric field gradients (16 atoms, 512 k-points, spin-polarised): 2.5 min on 16 vCPUs (AMD EPYC).", "r²SCAN single point (16 atoms, 512 k-points, spin-polarised): 2.2 min on 16 vCPUs (AMD EPYC).", "Together these used 74 vCPU-minutes."]}}